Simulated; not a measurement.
{"formula": "Rb2BaCd2Se4", "space_group": "C2/m", "property": "electric field gradients and quadrupole couplings", "method": {"name": "r²SCAN+rVV10", "program": "dft", "known_error": "In our tests on 74 crystals, 83 quadrupole couplings of various elements lay typically 10% from the measured ones, and within 25% four times in five, though small ones can be far off."}, "notes": ["The gradients are for atoms at rest. Vzz is the tensor's principal value of largest size. A coupling is the size of eQVzz/h, for the isotope's tabulated quadrupole moment Q (Stone, IAEA, INDC(NDS)-0833, 2021). A site's number counts its element's sites in the structure's order.", "The remaining notes are on the crystal's structure and ground state.", "The gap in r²SCAN+rVV10 is typically 20 to 30% too narrow, by our tests."], "structure": {"cell": {"a": 17.082, "b": 4.445, "c": 8.353, "beta": 110.99}, "sites": [["Rb", "4i", 0.1237, 0, 0.5474], ["Ba", "2a", 0, 0, 0], ["Cd", "4i", 0.3274, 0, 0.023], ["Se", "4i", 0.2111, 0, 0.1821], ["Se", "4i", 0.4756, 0, 0.2557]], "relaxed_in": "r²SCAN+rVV10", "starting_structure": "a calculated one from the Alexandria database"}, "values": {"sites": {"Rb": {"Vzz_1e21_V_per_m2": 0.43, "asymmetry": 0.64, "Vzz_axis": "at 58° to its shortest bond (to Se)", "isotope": "87Rb", "quadrupole_coupling_size_MHz": 1.38, "highest_NQR_line_MHz": 0.736}, "Ba": {"Vzz_1e21_V_per_m2": 11.3, "asymmetry": 0.12, "isotope": "137Ba", "quadrupole_coupling_size_MHz": 64.7, "highest_NQR_line_MHz": 32.4}, "Cd": {"Vzz_1e21_V_per_m2": -6.85, "asymmetry": 0.31}, "Se1": {"Vzz_1e21_V_per_m2": -11.6, "asymmetry": 0.37}, "Se2": {"Vzz_1e21_V_per_m2": 23.0, "asymmetry": 0.02}}}, "ground_state": {"method": "r²SCAN+rVV10", "program": "dft", "energy_above_hull_meV_per_atom": 17, "magnetic_order": "none"}, "run_times": {"this_property": ["r²SCAN+rVV10 single point with electric field gradients (9 atoms, 144 k-points): 8 s on 16 vCPUs (Intel Xeon)."]}}